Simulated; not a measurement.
{"formula": "BiCdS2Cl", "space_group": "Pnma", "property": "lattice thermal conductivity", "of": {"temperature_K": 600}, "method": {"name": "the phonons' Boltzmann equation with three-phonon, four-phonon and isotope scattering, and wave-like tunnelling between branches, on forces from r²SCAN", "program": "The DFT code, phono3py 4.13 and FourPhonon 1.3, with our own scripts for the force constants", "known_error": "In our tests near 300 K, some in PBEsol, crystals that were too anharmonic for this method or had imaginary modes came out at 0.3 to 4 times the measured value."}, "notes": ["Wavevectors q are in the reciprocal axes of the conventional cell.", "The vibrations are calculated without spin–orbit coupling, which can shift them with such heavy atoms.", "The remaining notes are on the crystal's structure and ground state.", "Without spin–orbit coupling, the gap in r²SCAN of a compound of Pb, Bi or Po can be far wider than the real one, as it is in PbTe and Bi₂Te₃.", "With spin–orbit coupling a gap in r²SCAN is usually too narrow, so it needn't be nearer the real one than the gap without."], "caution": "Some of these results are doubtful; see the notes after them.", "values": {"conductivity_W_per_m_K": null}, "structure": {"cell": {"a": 9.566, "b": 3.991, "c": 12.67}, "sites": [["Bi", "4c", 0.1952, 0.25, 0.0278], ["Cd", "4c", 0.4984, 0.25, 0.7624], ["S", "4c", 0.2538, 0.25, 0.6685], ["S", "4c", 0.447, 0.25, 0.3886], ["Cl", "4c", 0.0701, 0.25, 0.3923]], "relaxed_in": "r²SCAN", "starting_structure": "a measured one from the Crystallography Open Database"}, "ground_state": {"method": "r²SCAN", "program": "dft", "energy_above_hull_meV_per_atom": 0, "magnetic_order": "none"}, "notes_on_the_results": {"notes": ["The conductivity isn't settled, since at 600 K the calculated widths of its phonons are on average 11.9% of their frequencies, and we trust this perturbation theory only up to 8%. The fitted force constants give no imaginary phonon.", "The solution itself came to 0.68 W/(m K), as a mean over directions. That and the figures below may be far off, and count as no values. In our tests, crystals that were too anharmonic mostly came out at 0.4 to 0.9 times their measured conductivities, but CuI at 4 times. The force constants were fitted to the forces in 70 randomly displaced supercells, with Born charges found by perturbation theory with r²SCAN.", "By direction, the solution came to 0.58 W/(m K) along a, 0.91 along b and 0.54 along c.", "The heat capacity is 1.69 MJ/(m³ K). In displacements as large as classical thermal motion's, the cubic forces are 27% of the harmonic ones. The strongest bonds set that figure, which says little of a loosely held atom. Over all the modes, most of which carry little heat, the phonons' widths are on average 11.9% of their frequencies. Four-phonon collisions make 19% of the scattering of those that carry the heat.", "Half of the heat is carried by phonons below 29 cm⁻¹, and nine tenths below 121, in a spectrum that reaches 314. Half is carried by free paths of over 7.7 nm, in modes that hold 0.80% of the heat capacity. Half is carried by phonons that are faster than 1.5 km/s, and half by those that live longer than 4.5 ps. These medians follow whichever modes still carry the heat, so more scattering can raise them.", "By frequency, in steps of 20 cm⁻¹ from zero, the shares of the heat are 27, 39, 11, 8, 3, 2, 2, 1, 2 and 1%, with 4% above 200. By branch, counted from the lowest at each wavevector, the first 6 carry 25, 17, 17, 6, 2 and 2%, and the other 54 together 31%.", "These are the 8 modes with the largest shares of the heat on this mesh of 325 wavevectors, each with its number of equivalent wavevectors, its frequency, speed and lifetime, and their joint share: branch 3 at q = (0, 0, 1/5), ×2, 16 cm⁻¹, 2.9 km/s, 20 ps, 3.2%; branch 3 at q = (0, 1/13, 0), ×2, 24 cm⁻¹, 3.5 km/s, 9.9 ps, 3.2%; branch 1 at q = (0, 1/13, 0), ×2, 12 cm⁻¹, 1.9 km/s, 34 ps, 3.0%; branch 1 at q = (0, 0, 1/5), ×2, 10 cm⁻¹, 1.9 km/s, 41 ps, 2.9%; branch 2 at q = (0, 1/13, 1/5), ×4, 15 cm⁻¹, 1.8 km/s, 20 ps, 2.6%; branch 1 at q = (0, 1/13, 1/5), ×4, 15 cm⁻¹, 1.8 km/s, 20 ps, 2.5%; branch 1 at q = (1/5, 0, 0), ×2, 11 cm⁻¹, 1.5 km/s, 34 ps, 2.2%; branch 2 at q = (1/5, 1/13, 1/5), ×8, 20 cm⁻¹, 1.8 km/s, 9.1 ps, 2.1%. The modes nearest Γ also stand for the longer waves that the mesh misses, so their shares, and those of the lowest frequencies, depend on the mesh. The four-phonon rates are sampled at random, so the lifetime and share of a mode that is scattered mostly that way can be far off.", "It would be 16% higher without four-phonon scattering, the same with one isotope of each element, and the same by relaxation times, which treat every collision as resisting the flow. Tunnelling between modes gives 41% of it, or 0.28 W/(m K), which is left out of the shares of the heat above. Our own correction for the longest sound waves, which phono3py's mesh samples poorly, gives 9% of the conductivity. In grains of 100 nm, whose walls scatter every phonon, it is 0.62 W/(m K), or 91% as much. That includes 0.28 W/(m K) of tunnelling, which was calculated again with the walls' scattering added to the modes' widths. Of the heat in those grains, tunnelling aside, half is carried below 33 cm⁻¹ and nine tenths below 131, and the lowest three branches carry 53%. With tunnelling, the conductivity within such a grain is 0.53 W/(m K) along a, 0.84 along b and 0.48 along c. Tunnelling isn't calculated again for the mean values without four-phonon scattering and with one isotope of each element, but is held at 0.28 W/(m K).", "By the fitted force constants, the lowest optical mode at Γ is 30 cm⁻¹, moving the atoms mostly along b, with 78% of its kinetic energy on Bi and 14% on Cd; and the lowest mode of the waves that double the cell, at q = (1/2, 0, 0), is 23 cm⁻¹, moving the atoms mostly along b, with 67% of its kinetic energy on Bi and 19% on Cd. Under 40 cm⁻¹ the fit can be off by tens of cm⁻¹, and can hide a weak instability. A mode can be low because its atoms are heavy, so these shares needn't show which atom is held most loosely.", "At 600 K its phonons are strongly damped. Heat then also shifts their frequencies, which is left out, and can change the value by a third or more.", "A separate calculation of its harmonic spectrum, by frozen waves, found no imaginary mode at its own wavevectors."]}, "run_times": {"this_property": ["Drawing of randomly displaced supercells: 2 s on 4 vCPUs (AMD EPYC).", "r²SCAN single point, 62 runs: from 9 s (100 atoms, 1 k-point) to 30 s (100 atoms, 4 k-points) on 16 vCPUs, summing to 15 min.", "r²SCAN single point, 12 runs (60 atoms, 2 k-points): 18 to 22 s each on 4 vCPUs (AMD EPYC), summing to 4.0 min.", "r²SCAN DFPT permittivity and Born charges with their ground state (20 atoms, 40 k-points, further k-points of its own for the field's response): 45 s on 16 vCPUs (AMD EPYC).", "phono3py and FourPhonon, phonon Boltzmann transport with three-phonon scattering and randomly sampled four-phonon processes, after a fit of force constants to given forces (20 atoms, 325 three-phonon q-points): 2.9 min on 16 vCPUs (AMD EPYC).", "Together these used 5.2 vCPU-hours."]}}